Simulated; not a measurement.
{"formula": "KZnCrTe3", "space_group": "P2_1/m", "property": "Bader charges", "method": {"name": "r²SCAN+rVV10, with Bader's analysis of the density", "program": "our DFT code", "known_error": "In our tests on over 100 crystals, our DFT code's and VASP's mean charges of an element differed by 0.01 e in the median, and by about 0.3 e at most, in perchlorates, where our DFT code's match a calculation with all the electrons."}, "notes": ["Sites are numbered by element in the order of the structure's list, and are given only where an element's atoms differ by 0.05 e or more.", "A Bader charge is not an oxidation state: in a salt it's usually smaller, and in an alloy it also counts how the atoms share the space.", "Our own script averages the atoms' charges, and gives any maximum of the density on a bond between two like atoms of a non-metal or metalloid to those atoms.", "The values leave out spin–orbit coupling.", "The remaining notes are on the crystal's structure and ground state.", "Without a U, the gap in r²SCAN+rVV10 of a compound with moments on an open d shell can be several times too narrow.", "With spin–orbit coupling a gap in r²SCAN+rVV10 is usually too narrow, so it needn't be nearer the real one than the gap without.", "r²SCAN+rVV10 can choose the wrong magnetic order, or give one to a crystal that really has none."], "caution": "The crystal's structure or ground state is in some doubt; see the notes after the results.", "values": {"mean_charges_e": {"K": 0.8, "Zn": 0.53, "Cr": 1.05, "Te": -0.79}, "charges_of_unlike_sites_e": {"Te1": -0.84, "Te2": -0.78, "Te3": -0.76}, "mean_basin_volumes_Å3": {"K": 22.4, "Zn": 15.3, "Cr": 12.7, "Te": 41.9}}, "structure": {"cell": {"a": 8.975, "b": 4.143, "c": 10.083, "beta": 109.26}, "sites": [["K", "2e", 0.2131, 0.25, 0.2483], ["Zn", "2e", 0.0775, 0.25, 0.6016], ["Cr", "2e", 0.6686, 0.25, 0.1431], ["Te", "2e", 0.1235, 0.25, 0.8679], ["Te", "2e", 0.5353, 0.25, 0.8587], ["Te", "2e", 0.7617, 0.25, 0.4496]], "relaxed_in": "r²SCAN+rVV10", "starting_structure": "a calculated one from the Alexandria database"}, "ground_state": {"method": "r²SCAN+rVV10", "program": "our DFT code", "energy_above_hull_meV_per_atom": 25, "magnetic_order": "ferromagnetic", "kind_of_order_is_decided_in_this_method": false}, "notes_on_the_results": {"notes": ["The remaining notes are on the crystal's structure and ground state.", "The magnetic order is undecided, since the lowest states are too close to rank with confidence.", "The gap depends on the order: in r²SCAN+rVV10 and on the same k-points, another state, with opposed spins and no net moment, has a gap that is 0.11 eV wider."]}, "run_times": {"this_property": ["Our DFT code, r²SCAN+rVV10 single point with Bader charges (12 atoms, 120 k-points, spin-polarised): 63 s on 16 vCPUs (Intel Xeon)."]}}